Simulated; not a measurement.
{"material": "amorphous Ga₂O₃", "defect": "interstitial Mg", "method": "These results are calculated by density functional theory, in the hybrid HSE06 unless a key names another functional. The film is modelled by 6 periodic cells, with no surface, which were chosen from 8 for a low energy and a wide gap. First the learned potential PET-MAD-S 1.6 quenched them from the melt at about 50 K/ps, with springs to keep hot anions from pairing. r²SCAN then aged each by keeping whichever of over 100 local disturbances lowered it, and r²SCAN+rVV10 relaxed it to zero stress. Plain r²SCAN then relaxed its atoms once more. Each site is a random hollow of a cell. The film only relaxes about the defect, and isn't melted or annealed with it, so an impurity that was there during growth may be bonded otherwise. The search can move the defect by a bond or more, and to another place at each charge. Our plane-wave PAW DFT code relaxed each charge at fixed volume and spin, first in r²SCAN (500 eV) from distorted starts and from the neighbouring charges' structures, and then in HSE06 (450 eV) from the best of those, at the k-point (¼, ¼, ¼), with Γ too for the band edges. Spin–orbit coupling and zero-point motion are left out. Charged cells have Kumagai and Oba's correction, and vertical levels that of Gake et al., both in our own code, with the film's dielectric constants from perturbation theory in r²SCAN, at Γ in one to three of its cells.", "known_error": "In our tests, mostly on vacancies, H and main-group guests in oxides and nitrides, a site's thermodynamic level in HSE06 moved by 0.05 eV in VASP at the same structures (root mean square), by 0.2 in a cell four times as large, and by 0.2 with 60% more starts, which moved a mean of six sites by 0.1. Most hardly moved, and a few by 1 eV or more. Those starts moved HSE06's vertical levels by 0.4 eV, and formation energies in both HSE06 and r²SCAN by 0.2, apart from two sites in Si₃N₄. Where we compared them, HSE06's gaps of such cells lay from about 1.5 eV under measured ones (SiO₂ and AlN) to about 1 over (Nb₂O₅), so whether a level near an edge is in a real film's gap isn't settled.", "check_against_measurements": "In HSE06, eleven vertical levels in amorphous oxides were 0.9 eV from measured absorption, photoemission and detrapping energies (root mean square), which misses our bar of 0.6, though an absorption also has the attraction that these leave out. The error in a change was 1.2 eV, against 2.1 for predicting none. HSE06's thermodynamic levels in two silicate glasses failed against redox potentials in melts: under 80% of pairs were in order, and changes were worse than predicting none. A melt compensates each charge and these cells don't, and the errors follow the defect's charge, by about 1 eV for each unit.", "definitions": "A level is the Fermi level at which two relaxed charges are equal in energy, whatever barrier lies between them. A vertical level keeps the atoms of its first charge, and has no attraction between electron and hole. Each method's edges are its own highest filled and lowest empty levels of the same cell with nothing added. They can be tail states, and they and the film's own traps can lie on the miscoordinated atoms that a fast quench leaves. U is the level at which a charge gains an electron less that at which it loses one. It is given only at sites where every carrier is on or beside the defect, and the spin on the Mg changes in both steps with no bond between anions made or broken, so its mean needn't be the difference of the mean levels. A carrier counts as spread if under about half of it lies in a sphere of 15 atoms' volume. So small a cell can't hold a shallow, hydrogen-like state. A state with no unpaired electron is spin-restricted. Each method has its own state of each charge, which is the lowest that it found, except that one with a spread carrier has to be 0.7 eV lower to count, and one with a carrier trapped elsewhere 0.5 eV. Charges that weren't tried can be lower, as the film itself can trap further carriers. A bond is any contact within 0.45 Å of the covalent radii's sum that no third atom bridges at over 80°. Formation energies have the Fermi level at the method's own valence edge, and exchange atoms with hcp Mg. They leave out what the glass itself gained, where undoing the defect shows a gain. If the Mg held all the change, its formal valence would be the charge. An atom's spin or share is that in its Voronoi cell.", "charges_tried": ["+2", "+1", "0"], "site": "4 of 6", "place_angstrom": [6.57, 0.09, 1.94], "the_host_cells_atoms_by_number_of_bonds_in_r2scan": {"Ga": {"4": 15, "5": 23, "6": 4}, "O": {"3": 53, "4": 10}}, "structure_before_relaxing_made_from_the_r2scan_host": {"lattice_angstrom": [[10.569, -0.073, -0.268], [-0.071, 10.594, 0.08], [-0.266, 0.076, 10.57]], "positions_angstrom": {"Ga1": [5.75, 8.42, 4.75], "Ga2": [0.6, 3.63, 4.98], "Ga3": [1.84, 9.27, 3.07], "Ga4": [3.6, 7.51, 6.93], "Ga5": [6.19, 9.57, 7.2], "Ga6": [1.08, 9.78, 0.24], "Ga7": [9.38, 9.26, 2.07], "Ga8": [5.06, 2.81, 3.34], "Ga9": [3.12, 1.49, 0.92], "Ga10": [7.86, 6.61, 6.37], "Ga11": [5.91, 2.19, 6.37], "Ga12": [7.28, 0.48, 4.23], "Ga13": [10.01, 6.97, 4.43], "Ga14": [1.47, 3.83, 9.96], "Ga15": [7.93, 7.07, 0.19], "Ga16": [7.8, 3.69, 4.24], "Ga17": [5.35, 0.47, 9.79], "Ga18": [3.54, 5.74, 9.87], "Ga19": [9.54, 4.31, 1.7], "Ga20": [6.12, 4.52, 1.06], "Ga21": [9.98, 2.07, 9.99], "Ga22": [9.15, 9.82, 6.56], "Ga23": [0.94, 1.61, 7.55], "Ga24": [0.95, 8.21, 8.66], "Ga25": [3.84, 2.69, 8.31], "Ga26": [8.58, 10.05, 9.67], "Ga27": [7.16, 2.46, 9.34], "Ga28": [0.76, 6.53, 0.89], "Ga29": [4.34, 7.13, 2.34], "Ga30": [9.33, 5.62, 9.03], "Ga31": [4.71, 10.16, 2.38], "Ga32": [2.49, 4.43, 2.23], "Ga33": [7.83, 1.65, 1.48], "Ga34": [2.11, 6.01, 4.49], "Ga35": [7.45, 6.41, 3.06], "Ga36": [10.12, 1.03, 3.78], "Ga37": [4.97, 4.96, 5.73], "Ga38": [6.31, 5.44, 8.51], "Ga39": [8.95, 3.47, 7.28], "Ga40": [2.84, 1.27, 5.24], "Ga41": [1.12, 9.18, 5.79], "Ga42": [4.0, 8.6, 9.93], "O43": [0.43, -0.04, 6.88], "O44": [8.92, 7.64, 2.99], "O45": [-0.41, 0.32, 0.46], "O46": [7.54, 6.81, 8.97], "O47": [5.89, 4.25, 4.35], "O48": [6.12, 6.02, 6.78], "O49": [4.56, 4.07, 2.01], "O50": [2.29, 5.37, 0.38], "O51": [9.59, 3.0, 3.75], "O52": [5.73, 6.98, 3.63], "O53": [3.86, 1.63, 9.93], "O54": [7.19, 0.71, 10.33], "O55": [4.38, 1.34, 2.3], "O56": [2.17, 10.56, 1.52], "O57": [2.04, 2.95, 1.13], "O58": [0.43, 5.53, 5.16], "O59": [4.7, 8.76, 6.19], "O60": [2.31, 4.08, 4.12], "O61": [7.86, 4.58, 2.51], "O62": [4.3, 7.1, 0.54], "O63": [6.68, 6.37, 1.3], "O64": [6.91, 2.1, 3.29], "O65": [10.26, 9.3, 9.02], "O66": [3.53, 6.12, 5.72], "O67": [3.68, 8.76, 2.95], "O68": [2.22, 9.07, 9.74], "O69": [0.75, 8.31, 1.51], "O70": [6.37, 0.44, 5.93], "O71": [5.17, 9.58, 8.74], "O72": [8.52, 0.3, 2.54], "O73": [7.92, 9.82, 7.95], "O74": [8.43, 8.77, 0.51], "O75": [5.74, 1.76, 8.3], "O76": [0.14, 10.06, 3.44], "O77": [9.33, 5.82, 0.39], "O78": [2.75, 1.69, 7.1], "O79": [1.07, 1.89, 9.39], "O80": [8.8, 1.91, 8.52], "O81": [5.22, 4.94, 9.88], "O82": [4.89, 3.67, 7.04], "O83": [0.3, 6.75, 9.53], "O84": [6.77, 2.88, 0.52], "O85": [4.49, 2.01, 4.93], "O86": [3.97, 7.07, 8.64], "O87": [7.25, 8.35, 5.93], "O88": [0.05, 3.09, 6.8], "O89": [1.87, 8.08, 7.09], "O90": [2.86, 4.19, 8.85], "O91": [5.04, 9.78, 0.63], "O92": [2.44, 10.11, 4.85], "O93": [8.91, 0.4, 5.08], "O94": [0.57, 5.19, 2.26], "O95": [6.11, 9.78, 3.55], "O96": [9.38, 2.64, 0.97], "O97": [9.92, 8.24, 5.85], "O98": [7.6, 4.12, 8.68], "O99": [9.11, 5.48, 7.18], "O100": [8.26, 5.86, 4.7], "O101": [1.15, 1.82, 4.69], "O102": [10.25, 3.99, 9.39], "O103": [7.62, 3.04, 6.01], "O104": [1.25, 7.81, 4.33], "O105": [2.91, 6.18, 2.83], "Mg106": [6.57, 0.09, 1.94]}}, "gap_in_hse06_ev": 3.67, "gap_in_r2scan_ev": 2.52, "levels": [{"charges": "+2/+1", "above_valence_edge_in_hse06_ev": null, "below_conduction_edge_in_hse06_ev": null, "notes_on_hse06": ["Here there is no value, as a carrier is spread over the cell at charge +1."]}, {"charges": "+1/0", "above_valence_edge_in_hse06_ev": null, "below_conduction_edge_in_hse06_ev": null, "notes_on_hse06": ["Here there is no value, as a carrier is spread over the cell at charge +1."]}, {"charges": "+2/0", "above_valence_edge_in_hse06_ev": 3.91, "below_conduction_edge_in_hse06_ev": -0.23, "above_valence_edge_in_r2scan_ev": 2.99, "notes_on_hse06": ["Here it lies above the conduction edge, so charge 0 is at best metastable.", "Here a carrier lies mainly on the film's atoms beyond the defect's first neighbours at charge 0, in a trap that the film has anyway or that the defect made."]}], "states_in_hse06": [{"charge": "+2", "unpaired_electrons": 0, "lowest_of_the_charges_tried_at_fermi_levels": "throughout the gap", "formation_energy_in_r2scan_ev": -5.95, "correction_included_in_hse06_ev": 0.83, "bonds_of_the_added_Mg": "O at 1.97, O at 1.98, O at 1.99, O at 2.03, O at 2.18 Å", "unpaired_electrons_tried_in_either_method": [0], "starts": {"HSE06": 1, "r²SCAN": 6}, "largest_force_ev_per_angstrom": 0.033, "relaxed_positions_of_atoms_that_moved_over_0.15_angstrom": {"Ga3": [1.77, 9.2, 3.22], "Ga7": [9.56, 9.32, 1.98], "Ga21": [10.05, 1.99, 10.21], "Ga22": [9.03, 9.76, 6.47], "Ga26": [8.72, 10.15, 9.57], "Ga31": [4.28, 10.22, 2.36], "Ga33": [7.84, 1.77, 1.57], "Ga36": [10.22, 1.06, 4.01], "Ga38": [6.37, 5.25, 8.44], "Ga39": [8.93, 3.64, 7.12], "O45": [-0.34, 0.16, 0.7], "O46": [7.59, 6.61, 8.96], "O51": [9.62, 2.9, 3.88], "O54": [6.91, 0.7, 10.59], "O56": [2.36, 10.58, 1.57], "O65": [10.38, 9.41, 9.07], "O72": [8.28, 0.11, 2.4], "O80": [8.78, 1.46, 8.95], "O84": [7.0, 3.06, 0.5], "O95": [5.95, 9.81, 3.4], "O96": [9.5, 2.58, 1.16], "O98": [7.65, 3.9, 8.51], "O101": [1.23, 1.86, 4.85], "Mg106": [6.94, -0.9, 1.34]}}, {"charge": "+1", "unpaired_electrons": 1, "carriers": "some spread over the cell", "bonds_of_the_added_Mg": "O at 1.97, O at 1.99, O at 1.99, O at 2.04, O at 2.18 Å", "atoms_with_most_spin": [{"atom": "Ga10", "spin": 0.02, "from_the_added_atom_angstrom": 5.9, "bonds": "O at 1.86, O at 1.88, O at 1.90, O at 1.91 Å"}], "unpaired_electrons_tried_in_either_method": [1], "starts": {"HSE06": 2, "r²SCAN": 13}, "largest_force_ev_per_angstrom": 0.027, "relaxed_positions_of_atoms_that_moved_over_0.15_angstrom": {"Ga3": [1.78, 9.2, 3.21], "Ga7": [9.56, 9.32, 1.98], "Ga21": [10.05, 1.99, 10.21], "Ga22": [9.03, 9.76, 6.46], "Ga26": [8.72, 10.15, 9.57], "Ga31": [4.29, 10.22, 2.36], "Ga33": [7.83, 1.76, 1.58], "Ga36": [10.22, 1.06, 3.99], "Ga38": [6.36, 5.25, 8.44], "Ga39": [8.94, 3.64, 7.12], "O45": [-0.34, 0.16, 0.7], "O46": [7.59, 6.61, 8.95], "O51": [9.62, 2.92, 3.88], "O54": [6.91, 0.7, 10.59], "O56": [2.36, 10.57, 1.57], "O65": [10.38, 9.41, 9.07], "O72": [8.28, 0.1, 2.4], "O80": [8.78, 1.46, 8.95], "O84": [6.99, 3.06, 0.5], "O95": [5.95, 9.81, 3.4], "O96": [9.5, 2.57, 1.17], "O98": [7.65, 3.9, 8.52], "O101": [1.23, 1.86, 4.84], "Mg106": [6.94, -0.91, 1.34]}}, {"charge": "0", "unpaired_electrons": 0, "carriers": "some trapped elsewhere in the film", "formation_energy_in_r2scan_ev": 0.04, "bonds_of_the_added_Mg": "O at 1.88, O at 1.94, O at 1.97, O at 2.02, O at 2.27 Å", "trapped_pairs": [{"what": "a pair of electrons", "mainly_on": [{"atom": "Ga17", "share": 0.43, "from_the_added_atom_angstrom": 3.9, "bonds": "O at 2.10, O at 2.13, O at 2.17, Ga at 2.71 Å"}]}], "other_minima": [{"uncorrected_energy_over_this_in_hse06_ev": 0.19, "unpaired_electrons": 0, "carriers": "some spread over the cell"}], "unpaired_electrons_tried_in_either_method": [0, 2], "starts": {"HSE06": 2, "r²SCAN": 18}, "largest_force_ev_per_angstrom": 0.031, "relaxed_positions_of_atoms_that_moved_over_0.15_angstrom": {"Ga1": [5.78, 8.55, 4.86], "Ga3": [1.65, 9.18, 3.17], "Ga5": [6.15, 9.8, 7.53], "Ga6": [1.21, 9.85, 0.28], "Ga9": [3.24, 1.76, 0.71], "Ga10": [7.78, 6.42, 6.34], "Ga11": [5.9, 1.95, 6.25], "Ga12": [7.13, 0.36, 3.89], "Ga14": [1.4, 4.04, 9.97], "Ga16": [7.86, 3.54, 4.21], "Ga17": [3.68, 0.34, 8.53], "Ga18": [3.53, 5.91, 9.93], "Ga22": [8.78, 9.53, 6.15], "Ga23": [0.6, 1.52, 7.68], "Ga24": [1.08, 8.23, 8.74], "Ga25": [3.45, 3.07, 8.11], "Ga26": [8.92, 10.4, 9.26], "Ga27": [6.24, 2.13, 9.43], "Ga31": [4.31, 10.28, 2.3], "Ga36": [10.31, 0.95, 4.19], "Ga38": [6.34, 5.05, 8.48], "Ga39": [8.82, 3.22, 7.29], "Ga42": [4.13, 8.67, 10.0], "O43": [0.19, 0.14, 6.41], "O46": [7.57, 6.38, 9.02], "O48": [6.09, 5.86, 6.84], "O50": [2.23, 5.57, 0.35], "O51": [9.62, 2.82, 3.92], "O53": [4.02, 2.07, 9.66], "O54": [7.45, 0.87, 10.09], "O55": [4.34, 1.53, 2.21], "O56": [2.38, 10.78, 1.31], "O57": [2.1, 3.14, 1.08], "O59": [4.83, 8.81, 6.41], "O62": [4.5, 7.1, 0.62], "O65": [10.69, 9.71, 8.81], "O67": [3.41, 8.8, 2.83], "O68": [2.21, 8.68, 10.12], "O69": [0.63, 8.42, 1.55], "O70": [6.5, 0.22, 5.77], "O71": [5.81, 9.03, 9.17], "O72": [7.96, -0.04, 2.06], "O73": [8.03, 9.73, 7.81], "O74": [8.49, 8.71, 0.31], "O75": [5.59, 1.09, 7.94], "O76": [0.08, 10.22, 3.3], "O78": [2.62, 1.64, 7.16], "O79": [1.24, 2.05, 9.46], "O80": [9.39, 1.59, 8.33], "O83": [0.11, 6.92, 9.51], "O84": [6.63, 2.83, 0.59], "O87": [7.38, 8.18, 5.79], "O90": [2.62, 4.55, 8.7], "O93": [8.77, 0.04, 4.62], "O95": [5.7, 9.82, 3.53], "O98": [7.27, 3.45, 8.56], "O99": [8.91, 5.2, 7.22], "O101": [1.32, 1.93, 4.59], "O103": [7.57, 2.84, 5.94], "Mg106": [6.91, -0.82, 0.21]}}]}